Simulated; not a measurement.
{"formula": "Y2Ti2O7", "space_group": "Fd-3m", "property": "the elastic constants, and the bulk, shear and Young's moduli", "method": {"name": "small strains, starting from the crystal as relaxed in r²SCAN+rVV10", "program": "our DFT code", "run_in": "r²SCAN+rVV10", "as_run": ["Our DFT code strained the relaxed crystal, in r²SCAN+rVV10."], "in_general": "The cell is strained slightly along each independent direction, its atoms are relaxed, and the elastic constants are read from the stresses, in the ground state's own method and magnetic order. The moduli are Hill's means for a dense polycrystal at 0 K. They say how a perfect crystal gives at first, and nothing of when it yields or breaks. Our DFT code, VASP or ABINIT gives the forces and stresses, and our own scripts fit the constants to them. Outside our DFT code they also relax the atoms, and they correct VASP's stress for its cutoff."}, "notes": ["Our DFT code strained the relaxed crystal, in r²SCAN+rVV10."], "values": {"bulk_modulus_in_GPa": 208, "shear_modulus_in_GPa": 112, "Young's_modulus_in_GPa": 286}, "structure": {"origin_choice": 2, "cell": {"a": 10.072}, "sites": [["Y", "16c", 0, 0, 0], ["Ti", "16d", 0.5, 0.5, 0.5], ["O", "8a", 0.125, 0.125, 0.125], ["O", "48f", 0.4202, 0.125, 0.125]], "relaxed_in": "r²SCAN+rVV10", "starting_structure": "a measured one from the Crystallography Open Database"}, "notes_on_the_results": {"notes": ["Elastic constants in GPa (atoms relaxed under strains of about 1%): C₁₁ = 367, C₁₂ = 128, C₄₄ = 108.", "A polycrystal, by Hill's mean: bulk modulus 208 GPa, shear modulus 112 GPa, Young's modulus 286 GPa, Poisson's ratio 0.27."]}, "run_times": {"this_calculation": ["Our DFT code, r²SCAN+rVV10 relaxation in a fixed cell for the elastic constants, 2 runs (22 atoms, 4×4×4 k-mesh, 5 steps): 29 to 31 s each on 16 vCPUs (AMD EPYC)."]}}